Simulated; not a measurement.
{"formula": "VCoNiRh", "space_group": "Pmmm", "property": "electric field gradients and quadrupole couplings", "method": {"name": "r²SCAN", "program": "our DFT code", "known_error": "In our tests on 74 crystals, none a known magnet or with a U, 83 quadrupole couplings lay typically 10% from the measured ones, but small ones can be far off, and in four salts with nearly degenerate d orbitals Fe's Mössbauer splittings were mostly 1.6 to 3 times too large."}, "notes": ["The gradients are for atoms at rest. Vzz is the tensor's principal value of largest size. A coupling is the size of eQVzz/h, for the isotope's tabulated quadrupole moment Q (Stone, IAEA, INDC(NDS)-0833, 2021).", "The gradient at Ni is less sure than the known error says. In our repeats of gradients over 0.3 × 10²¹ V/m² that passed our other checks, our DFT code's and VASP's sizes differed by over a quarter at 17 of 48 sites of Ni and 12 of 44 of Ir, against 4% of all others.", "The gradients are those of the magnetic state, whose order, uneven filling of the orbitals or slight distortion can give a site a gradient or an asymmetry that the structure's symmetry forbids. Where it makes a site's atoms differ, the largest is given. An NQR line leaves out the hyperfine field of that order, which would split it.", "The remaining notes are on the crystal's structure and ground state.", "r²SCAN puts the magnetic metals Cr, Fe and Co too low in energy beside many of their compounds, so one that has been made can seem unstable, most of all where that element is among its competing phases.", "r²SCAN can give a metal moments that are too large, or that the real one lacks, and can choose the wrong order."], "caution": "Some of these results are doubtful; see the notes after them.", "structure": {"cell": {"a": 3.582, "b": 3.634, "c": 3.665}, "sites": [["V", "1a", 0, 0, 0], ["Co", "1d", 0.5, 0, 0.5], ["Ni", "1g", 0, 0.5, 0.5], ["Rh", "1f", 0.5, 0.5, 0]], "relaxed_in": "r²SCAN", "starting_structure": "a calculated one from the Alexandria database"}, "values": {"sites": {"V": {"Vzz_1e21_V_per_m2": 0.67, "asymmetry": 0.59, "Vzz_axis": "along c", "isotope": "51V", "quadrupole_coupling_size_MHz": 0.837, "highest_NQR_line_MHz": 0.173}, "Co": {"Vzz_1e21_V_per_m2": -2.38, "asymmetry": 0.97, "isotope": "59Co", "quadrupole_coupling_size_MHz": 24.1, "highest_NQR_line_MHz": 4.65}, "Ni": {"Vzz_1e21_V_per_m2": 1.92, "asymmetry": 0.76, "isotope": "61Ni", "quadrupole_coupling_size_MHz": 7.51, "highest_NQR_line_MHz": 4.1}, "Rh": {"Vzz_1e21_V_per_m2": -5.14, "asymmetry": 0.04}}}, "ground_state": {"method": "r²SCAN", "program": "our DFT code", "energy_above_hull_meV_per_atom": 13, "magnetic_order": "ferrimagnetic"}, "notes_on_the_results": {"notes": ["By Löwdin's projections, V's d orbitals hold 3.88 electrons, and dxy + dx²−y² − (dxz + dyz)/2 − dz² is −0.02, with z along the axis of Vzz. These counts move charge from anions to cations, so they compare only between sites with like neighbours, and to about 0.03 electron. A positive imbalance makes Vzz more positive, but uneven p orbitals, which aren't counted, often outweigh it.", "At Co, Ni and Rh, a coarser mesh of k-points may change the gradient by up to a quarter, or by 0.04 × 10²¹ V/m² where it is small.", "Where the asymmetry is near 1, Vzz's sign and axis say little."]}, "run_times": {"this_property": ["Our DFT code, r²SCAN single point with electric field gradients, 2 runs (4 atoms, spin-polarised): 74 s (8,160 k-points) and 3.0 min (20,328 k-points) on 16 vCPUs (AMD EPYC).", "Our DFT code, r²SCAN single point (4 atoms, 4,394 k-points, spin-polarised): 62 s on 16 vCPUs (AMD EPYC).", "Together these used 83 vCPU-minutes."]}}